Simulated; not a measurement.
{"formula": "Sr2P4O12·6H2O", "space_group": "P-1", "property": "surface energy and band edges", "of": {"face": "(0 1 0)", "termination": "2 H, with H at 0.31 Å and O at 0.73 Å beneath it as cut"}, "method": {"name": "r²SCAN on a slab, with HSE06 for the band edges that are marked so", "program": "dft", "known_error": "In our tests on ten faces, ionisation energies were on average 0.4 eV off in HSE06 and 0.8 in r²SCAN, and up to 1.1 and 1.7 too low (MgO), and seven faces' affinities 0.3 and 0.4 eV off on average, and up to 0.9 and 1.2; the surface energy is untested."}, "notes": ["The cut isn't flat, but goes round some atoms.", "The cut breaks 3.7 Sr–O (2.51 Å) bonds per nm², besides 11.2 H···O (1.78 to 1.81 Å) hydrogen bonds, for the two new faces together.", "The slab is bare and stoichiometric. A learned potential (PET-OMat) chose its cut and starting positions, from which r²SCAN relaxed it, with its middle held. A reconstruction may have been missed.", "The remaining notes are on the crystal's structure and ground state.", "A real form can lie above another if it is made at high pressure or temperature. DFT can also misrank two forms, as r²SCAN puts rutile above anatase, and hcp Co above bcc.", "The gap in r²SCAN is typically 20 to 30% too narrow, by our tests."], "caution": "Some of these results are doubtful; see the notes after them.", "structure": {"cell": {"a": 6.619, "b": 7.335, "c": 8.575, "alpha": 102.09, "beta": 109.91, "gamma": 95.34}, "sites": [["Sr", "2i", 0.096, 0.254, 0.1912], ["H", "2i", 0.2308, 0.5107, 0.7409], ["H", "2i", 0.2518, 0.4664, 0.913], ["H", "2i", 0.3411, 0.3264, 0.5716], ["H", "2i", 0.2824, 0.1441, 0.8973], ["H", "2i", 0.3432, 0.5317, 0.5556], ["H", "2i", 0.4772, 0.2958, 0.0415], ["P", "2i", 0.2593, 0.8037, 0.2608], ["P", "2i", 0.3435, 0.9077, 0.6263], ["O", "2i", 0.1393, 0.8974, 0.1274], ["O", "2i", 0.195, 0.9169, 0.7227], ["O", "2i", 0.2018, 0.8875, 0.4274], ["O", "2i", 0.2426, 0.5713, 0.8577], ["O", "2i", 0.2442, 0.4127, 0.5332], ["O", "2i", 0.2354, 0.5951, 0.2239], ["O", "2i", 0.3177, 0.2591, 0.9897], ["O", "2i", 0.4813, 0.1193, 0.6759], ["O", "2i", 0.4946, 0.7677, 0.6383]], "relaxed_in": "r²SCAN", "starting_structure": "a measured one from the Crystallography Open Database", "slab": {"atoms": 108, "thickness_A": 21.2, "surface_cell": {"a": 6.62, "b": 8.58, "gamma": 70.1}}}, "values": {"surface_energy_J_per_m2": 0.28, "ionisation_energy_eV": 7.12, "electron_affinity_eV": 0.94, "ionisation_energy_hse06_eV": 7.99, "electron_affinity_hse06_eV": 0.6, "gap_at_face_eV": 6.18, "tensile_surface_stress_averaged_over_directions_N_per_m": 0.4, "outer_atoms_move_out_from_slab_middle_A": {"H": {"least": -0.85, "greatest": -0.37}}}, "ground_state": {"method": "r²SCAN", "program": "dft", "energy_above_hull_meV_per_atom": 25, "magnetic_order": "none"}, "notes_on_the_results": {"notes": ["Relaxing moves H atoms by up to 1.5 Å, so the values are of a face that has rearranged, and may no longer end as it was cut.", "The gap is wider than any in our tests, so the band edges may be off by more than in those.", "The remaining notes are on the crystal's structure and ground state.", "The crystal lies 25 meV per atom above another structure of this formula, one built by analogy with a form of CaH₆P₂O₉, in space group P-1 too but with its atoms arranged differently."]}, "run_times": {"this_property": ["The learned potential PET-OMat, first guess at the structure, which DFT may not use (36 atoms): 18 s on 4 vCPUs (AMD EPYC).", "The learned potential PET-OMat, screening and relaxations of candidate slabs, 4 runs: from 2.6 min (at most 128 atoms, 1 face) to 12 min (at most 128 atoms, 13 faces) on 16 vCPUs (Intel Xeon), summing to 26 min.", "r²SCAN relaxation in a fixed cell, 8 runs (cell with vacuum): from 36 s (108 atoms, 6 k-points, 9 steps) to 2.0 min (72 atoms, 6 k-points, 16 steps) on 16 vCPUs, summing to 9.8 min.", "r²SCAN single point, 15 runs: from 11 s (72 atoms, 12 k-points, cell with vacuum) to 47 s (108 atoms, 12 k-points, cell with vacuum) on 16 vCPUs, summing to 5.8 min.", "r²SCAN single point with band energies, 5 runs: from 7 s (36 atoms, 24 k-points, bands at 1 k-point) to 2.1 min (108 atoms, 12 k-points, bands at 20 k-points, cell with vacuum) on 16 vCPUs, summing to 6.2 min.", "r²SCAN single point with band energies (36 atoms, 18 k-points, bands at 1 k-point): 26 s on 4 vCPUs (Intel Xeon).", "HSE06 single point with band energies (36 atoms, 18 k-points, bands at 1 k-point): 36 s on 16 vCPUs (Intel Xeon).", "HSE06 single point, 4 runs (72 atoms, 4 k-points, cell with vacuum): 76 s to 2.0 min each on 16 vCPUs (Intel Xeon), summing to 6.4 min.", "Together these used 15 vCPU-hours.", "These runs were for 4 cuts of its faces together."]}}